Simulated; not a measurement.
{"material": "amorphous Dy₂Sr₂O₅ on GaN", "family": "amorphous insulators on GaN and silicon carbide", "design": {"channel": "GaN", "host": "Dy", "guest": "Sr", "share": 0.5, "nitrogen": 0}, "what": "one periodic stack of amorphous Dy₂Sr₂O₅ and GaN(0001), with two interfaces", "formula": "Dy22Ga120Sr22H18N120O64", "method": "Quenched from the melt with the learned potential PET-MAD, and partly relaxed in r²SCAN (our DFT code) with the channel's inner planes held. The barriers use this stack's line-up, HSE06 edges for the channel, and dielectric-dependent PBE0 edges for the vibrating glass. The channel is two mirrored halves, whose backs are capped with hydrogen and face each other across a gap.", "check_against_measurements": {"summary": "Barriers for holes were compared with 18 photoemission values from three groups, mostly of simple oxides on GaN. A change of insulator within one group's values was 0.63 eV off, against 1.03 eV for predicting no change, but among the metal oxides alone it was hardly better than predicting no change. Barriers for electrons failed the same check (1.6 eV off, no better than no change), and oxynitrides, the interface's own dipole and the other properties are unchecked.", "properties": {"barrier for holes": {"bar": "missed, with an error in a change of 0.63 eV, where 0.5 was allowed and predicting no change gives 1.03", "least_change_taken_as_resolved": "0.65 eV"}}, "failed": {"barrier for electrons": "an error in a change of 1.63 eV, against a bar of 0.50 and 1.60 for predicting no change"}}, "known_limit": "Against 12 measured cases on GaN and SiC, ten of this method's conduction edges were within about 0.8 eV, as often high as low. MgO's was about 3 eV too low, and that of an oxide of Al and Ti 1.5 eV too high. So a change in the barrier for electrons between insulators was no better than predicting none. Where our DFT code holds a lanthanide's 4f shell in the core, it uses pslibrary's PAW files with an added f projector. That projector was set by agreement with VASP, so a repeat in VASP isn't wholly independent.", "caveats": ["The learned potential treated Dy as Y. DFT has Dy with its 4f shell in the core, so the edges leave out any 4f levels.", "By our own rule, a cell is partly crystallised if its cations' strongest Bragg peak is over half a perfect crystal's. Glassy ones have 0.15 to 0.4 of it, and some lie between.", "The hybrid's gaps of these glasses can miss those of real films by about 2 eV either way. Silica's is 9.9 eV against a measured 8.9 (Afanas'ev and Stesmans, 2000), and MgO's barriers on GaN are 2.3 eV for holes and 0.1 for electrons, against a measured 1.2 and 2.8 (Supardan and colleagues, 2019)."], "quench_ps": 13.8, "partly_crystallised": false, "strongest_bragg_peak_of_the_cations": 0.357, "barriers_ev": {"electrons": 1.295, "holes": 0.443}, "r2scan_gap_at_one_k_point_ev": 2.029, "largest_force_left_ev_angstrom": 0.079, "structure_from_learned_potential": {"lattice_angstrom": [[9.567, 5.524, 0.0], [-9.567, 5.524, 0.0], [0.0, 0.0, 49.31]], "sites_fractional": [["Ga", 0.9991, 0.4994, 0.5589], ["Ga", 0.1701, 0.8473, 0.5706], ["Ga", 0.9873, 0.9963, 0.5705], ["Ga", 0.1697, 0.3338, 0.5686], ["Ga", 0.3272, 0.6676, 0.5691], ["Ga", 0.3313, 0.1645, 0.5593], ["Ga", 0.4984, 0.4988, 0.5737], ["Ga", 0.6586, 0.8218, 0.573], ["Ga", 0.5068, 0.9976, 0.5691], ["Ga", 0.6575, 0.3251, 0.5699], ["Ga", 0.8398, 0.6677, 0.5711], ["Ga", 0.8343, 0.1697, 0.57], ["N", 0.1627, 0.6746, 0.5555], ["N", 0.3401, 0.0009, 0.5547], ["N", 0.1604, 0.1612, 0.5558], ["N", 0.3361, 0.5031, 0.5569], ["N", 0.4968, 0.8272, 0.556], ["N", 0.4971, 0.3356, 0.5556], ["N", 0.6682, 0.6586, 0.5577], ["N", 0.8224, 0.9964, 0.5569], ["N", 0.6678, 0.1672, 0.5556], ["N", 0.8274, 0.4941, 0.5563], ["N", 0.0005, 0.8367, 0.5565], ["N", 0.0039, 0.3336, 0.5546], ["Ga", 0.1695, 0.6706, 0.5154], ["Ga", 0.3346, 0.9975, 0.5152], ["Ga", 0.1629, 0.1653, 0.5155], ["Ga", 0.3353, 0.5011, 0.5172], ["Ga", 0.5011, 0.8326, 0.5169], ["Ga", 0.5024, 0.3372, 0.5157], ["Ga", 0.6665, 0.666, 0.518], ["Ga", 0.8304, 0.9983, 0.5174], ["Ga", 0.6669, 0.1666, 0.5166], ["Ga", 0.8295, 0.4999, 0.5158], ["Ga", 0.9998, 0.8337, 0.517], ["Ga", 0.9998, 0.3303, 0.515], ["N", 0.0, 0.5, 0.5034], ["N", 0.1667, 0.8333, 0.5034], ["N", 0.0, 0.0, 0.5034], ["N", 0.1667, 0.3333, 0.5034], ["N", 0.3333, 0.6667, 0.5034], ["N", 0.3333, 0.1667, 0.5034], ["N", 0.5, 0.5, 0.5034], ["N", 0.6667, 0.8333, 0.5034], ["N", 0.5, 0.0, 0.5034], ["N", 0.6667, 0.3333, 0.5034], ["N", 0.8333, 0.6667, 0.5034], ["N", 0.8333, 0.1667, 0.5034], ["Ga", 0.0, 0.5, 0.4637], ["Ga", 0.1667, 0.8333, 0.4637], ["Ga", 0.0, 0.0, 0.4637], ["Ga", 0.1667, 0.3333, 0.4637], ["Ga", 0.3333, 0.6667, 0.4637], ["Ga", 0.3333, 0.1667, 0.4637], ["Ga", 0.5, 0.5, 0.4637], ["Ga", 0.6667, 0.8333, 0.4637], ["Ga", 0.5, 0.0, 0.4637], ["Ga", 0.6667, 0.3333, 0.4637], ["Ga", 0.8333, 0.6667, 0.4637], ["Ga", 0.8333, 0.1667, 0.4637], ["N", 0.1667, 0.6667, 0.4507], ["N", 0.3333, 1.0, 0.4507], ["N", 0.1667, 0.1667, 0.4507], ["N", 0.3333, 0.5, 0.4507], ["N", 0.5, 0.8333, 0.4507], ["N", 0.5, 0.3333, 0.4507], ["N", 0.6667, 0.6667, 0.4507], ["N", 0.8333, 1.0, 0.4507], ["N", 0.6667, 0.1667, 0.4507], ["N", 0.8333, 0.5, 0.4507], ["N", 0.0, 0.8333, 0.4507], ["N", 1.0, 0.3333, 0.4507], ["Ga", 0.1667, 0.6667, 0.411], ["Ga", 0.3333, 1.0, 0.411], ["Ga", 0.1667, 0.1667, 0.411], ["Ga", 0.3333, 0.5, 0.411], ["Ga", 0.5, 0.8333, 0.411], ["Ga", 0.5, 0.3333, 0.411], ["Ga", 0.6667, 0.6667, 0.411], ["Ga", 0.8333, 1.0, 0.411], ["Ga", 0.6667, 0.1667, 0.411], ["Ga", 0.8333, 0.5, 0.411], ["Ga", 0.0, 0.8333, 0.411], ["Ga", 1.0, 0.3333, 0.411], ["N", 0.0, 0.5, 0.398], ["N", 0.1667, 0.8333, 0.398], ["N", 0.0, 0.0, 0.398], ["N", 0.1667, 0.3333, 0.398], ["N", 0.3333, 0.6667, 0.398], ["N", 0.3333, 0.1667, 0.398], ["N", 0.5, 0.5, 0.398], ["N", 0.6667, 0.8333, 0.398], ["N", 0.5, 0.0, 0.398], ["N", 0.6667, 0.3333, 0.398], ["N", 0.8333, 0.6667, 0.398], ["N", 0.8333, 0.1667, 0.398], ["Ga", 0.0, 0.5, 0.3583], ["Ga", 0.1667, 0.8333, 0.3583], ["Ga", 0.0, 0.0, 0.3583], ["Ga", 0.1667, 0.3333, 0.3583], ["Ga", 0.3333, 0.6667, 0.3583], ["Ga", 0.3333, 0.1667, 0.3583], ["Ga", 0.5, 0.5, 0.3583], ["Ga", 0.6667, 0.8333, 0.3583], ["Ga", 0.5, 0.0, 0.3583], ["Ga", 0.6667, 0.3333, 0.3583], ["Ga", 0.8333, 0.6667, 0.3583], ["Ga", 0.8333, 0.1667, 0.3583], ["N", 0.1667, 0.6667, 0.3453], ["N", 0.3333, 1.0, 0.3453], ["N", 0.1667, 0.1667, 0.3453], ["N", 0.3333, 0.5, 0.3453], ["N", 0.5, 0.8333, 0.3453], ["N", 0.5, 0.3333, 0.3453], ["N", 0.6667, 0.6667, 0.3453], ["N", 0.8333, 1.0, 0.3453], ["N", 0.6667, 0.1667, 0.3453], ["N", 0.8333, 0.5, 0.3453], ["N", 0.0, 0.8333, 0.3453], ["N", 1.0, 0.3333, 0.3453], ["H", 0.3333, 1.0, 0.3247], ["H", 0.1667, 0.1667, 0.3247], ["H", 0.3333, 0.5, 0.3247], ["H", 0.5, 0.8333, 0.3247], ["H", 0.6667, 0.6667, 0.3247], ["H", 0.6667, 0.1667, 0.3247], ["H", 0.8333, 0.5, 0.3247], ["H", 0.0, 0.8333, 0.3247], ["H", 1.0, 0.3333, 0.3247], ["Ga", 0.0053, 0.4993, 0.9966], ["Ga", 0.1675, 0.8343, 0.9999], ["Ga", 0.0039, 0.0002, 0.0004], ["Ga", 0.1732, 0.3347, 0.9998], ["Ga", 0.3347, 0.67, 0.9986], ["Ga", 0.3376, 0.1691, 0.009], ["Ga", 0.5017, 0.5016, 0.9986], ["Ga", 0.6672, 0.8343, 0.0077], ["Ga", 0.5033, 0.0066, 0.9987], ["Ga", 0.6728, 0.3407, 0.9979], ["Ga", 0.8408, 0.6742, 0.9958], ["Ga", 0.8355, 0.1663, 0.9997], ["N", 0.1687, 0.6672, 0.0124], ["N", 0.3361, 0.0005, 0.0139], ["N", 0.1691, 0.1676, 0.0143], ["N", 0.3375, 0.5042, 0.0128], ["N", 0.5011, 0.8383, 0.0129], ["N", 0.5054, 0.3377, 0.0132], ["N", 0.6713, 0.6675, 0.0121], ["N", 0.8359, 0.0007, 0.0138], ["N", 0.6704, 0.1722, 0.0125], ["N", 0.8396, 0.5069, 0.0109], ["N", 0.0005, 0.8336, 0.0132], ["N", 0.0039, 0.333, 0.0122], ["Ga", 0.1661, 0.6656, 0.0519], ["Ga", 0.3332, 0.9973, 0.0537], ["Ga", 0.1649, 0.167, 0.0539], ["Ga", 0.3338, 0.5008, 0.0521], ["Ga", 0.4977, 0.8335, 0.0532], ["Ga", 0.5037, 0.3364, 0.0534], ["Ga", 0.6682, 0.6647, 0.0528], ["Ga", 0.8354, 0.0022, 0.0536], ["Ga", 0.6673, 0.1679, 0.052], ["Ga", 0.8354, 0.5018, 0.0511], ["Ga", 0.9994, 0.8323, 0.0523], ["Ga", 0.0006, 0.3344, 0.0519], ["N", 0.0, 0.5, 0.0657], ["N", 0.1667, 0.8333, 0.0657], ["N", 0.0, 0.0, 0.0657], ["N", 0.1667, 0.3333, 0.0657], ["N", 0.3333, 0.6667, 0.0657], ["N", 0.3333, 0.1667, 0.0657], ["N", 0.5, 0.5, 0.0657], ["N", 0.6667, 0.8333, 0.0657], ["N", 0.5, 0.0, 0.0657], ["N", 0.6667, 0.3333, 0.0657], ["N", 0.8333, 0.6667, 0.0657], ["N", 0.8333, 0.1667, 0.0657], ["Ga", 0.0, 0.5, 0.1053], ["Ga", 0.1667, 0.8333, 0.1053], ["Ga", 0.0, 0.0, 0.1053], ["Ga", 0.1667, 0.3333, 0.1053], ["Ga", 0.3333, 0.6667, 0.1053], ["Ga", 0.3333, 0.1667, 0.1053], ["Ga", 0.5, 0.5, 0.1053], ["Ga", 0.6667, 0.8333, 0.1053], ["Ga", 0.5, 0.0, 0.1053], ["Ga", 0.6667, 0.3333, 0.1053], ["Ga", 0.8333, 0.6667, 0.1053], ["Ga", 0.8333, 0.1667, 0.1053], ["N", 0.1667, 0.6667, 0.1183], ["N", 0.3333, 1.0, 0.1183], ["N", 0.1667, 0.1667, 0.1183], ["N", 0.3333, 0.5, 0.1183], ["N", 0.5, 0.8333, 0.1183], ["N", 0.5, 0.3333, 0.1183], ["N", 0.6667, 0.6667, 0.1183], ["N", 0.8333, 1.0, 0.1183], ["N", 0.6667, 0.1667, 0.1183], ["N", 0.8333, 0.5, 0.1183], ["N", 0.0, 0.8333, 0.1183], ["N", 1.0, 0.3333, 0.1183], ["Ga", 0.1667, 0.6667, 0.158], ["Ga", 0.3333, 1.0, 0.158], ["Ga", 0.1667, 0.1667, 0.158], ["Ga", 0.3333, 0.5, 0.158], ["Ga", 0.5, 0.8333, 0.158], ["Ga", 0.5, 0.3333, 0.158], ["Ga", 0.6667, 0.6667, 0.158], ["Ga", 0.8333, 1.0, 0.158], ["Ga", 0.6667, 0.1667, 0.158], ["Ga", 0.8333, 0.5, 0.158], ["Ga", 0.0, 0.8333, 0.158], ["Ga", 1.0, 0.3333, 0.158], ["N", 0.0, 0.5, 0.171], ["N", 0.1667, 0.8333, 0.171], ["N", 0.0, 0.0, 0.171], ["N", 0.1667, 0.3333, 0.171], ["N", 0.3333, 0.6667, 0.171], ["N", 0.3333, 0.1667, 0.171], ["N", 0.5, 0.5, 0.171], ["N", 0.6667, 0.8333, 0.171], ["N", 0.5, 0.0, 0.171], ["N", 0.6667, 0.3333, 0.171], ["N", 0.8333, 0.6667, 0.171], ["N", 0.8333, 0.1667, 0.171], ["Ga", 0.0, 0.5, 0.2107], ["Ga", 0.1667, 0.8333, 0.2107], ["Ga", 0.0, 0.0, 0.2107], ["Ga", 0.1667, 0.3333, 0.2107], ["Ga", 0.3333, 0.6667, 0.2107], ["Ga", 0.3333, 0.1667, 0.2107], ["Ga", 0.5, 0.5, 0.2107], ["Ga", 0.6667, 0.8333, 0.2107], ["Ga", 0.5, 0.0, 0.2107], ["Ga", 0.6667, 0.3333, 0.2107], ["Ga", 0.8333, 0.6667, 0.2107], ["Ga", 0.8333, 0.1667, 0.2107], ["N", 0.1667, 0.6667, 0.2237], ["N", 0.3333, 1.0, 0.2237], ["N", 0.1667, 0.1667, 0.2237], ["N", 0.3333, 0.5, 0.2237], ["N", 0.5, 0.8333, 0.2237], ["N", 0.5, 0.3333, 0.2237], ["N", 0.6667, 0.6667, 0.2237], ["N", 0.8333, 1.0, 0.2237], ["N", 0.6667, 0.1667, 0.2237], ["N", 0.8333, 0.5, 0.2237], ["N", 0.0, 0.8333, 0.2237], ["N", 1.0, 0.3333, 0.2237], ["H", 0.3333, 1.0, 0.2444], ["H", 0.1667, 0.1667, 0.2444], ["H", 0.3333, 0.5, 0.2444], ["H", 0.5, 0.8333, 0.2444], ["H", 0.6667, 0.6667, 0.2444], ["H", 0.6667, 0.1667, 0.2444], ["H", 0.8333, 0.5, 0.2444], ["H", 0.0, 0.8333, 0.2444], ["H", 1.0, 0.3333, 0.2444], ["O", 0.8435, 0.2349, 0.9091], ["Dy", 0.0159, 0.1888, 0.634], ["O", 0.194, 0.9525, 0.7859], ["Sr", 0.4224, 0.8546, 0.9277], ["O", 0.5237, 0.9873, 0.6055], ["O", 0.2008, 0.8487, 0.9097], ["O", 0.0962, 0.9078, 0.8532], ["Dy", 0.6005, 0.8283, 0.7585], ["O", 0.4618, 0.0579, 0.6541], ["Sr", 0.9887, 0.4256, 0.8784], ["O", 0.1751, 0.3282, 0.6049], ["O", 0.6442, 0.978, 0.7977], ["O", 0.268, 0.6508, 0.6048], ["O", 0.6189, 0.7575, 0.6074], ["Dy", 0.3446, 0.8505, 0.6331], ["O", 0.8466, 0.8053, 0.8957], ["O", 0.827, 0.1441, 0.9629], ["O", 0.6743, 0.3527, 0.9609], ["Dy", 0.6254, 0.7454, 0.8797], ["Sr", 0.5012, 0.0185, 0.7038], ["O", 0.1973, 0.3255, 0.9632], ["O", 0.8926, 0.5561, 0.9019], ["O", 0.5379, 0.1168, 0.9018], ["Dy", 0.3205, 0.5214, 0.6292], ["O", 0.0301, 0.6589, 0.77], ["O", 0.3009, 0.7459, 0.8024], ["Dy", 0.9034, 0.6828, 0.8659], ["O", 0.8946, 0.8, 0.6724], ["Sr", 0.7177, 0.4387, 0.7341], ["Sr", 0.2148, 0.0538, 0.9392], ["O", 0.3545, 0.6827, 0.9619], ["O", 0.6694, 0.9065, 0.9155], ["Sr", 0.0605, 0.4731, 0.7455], ["O", 0.3348, 0.1834, 0.8746], ["O", 0.1385, 0.0925, 0.6494], ["O", 0.9379, 0.5268, 0.7079], ["Sr", 0.3617, 0.6693, 0.7027], ["Sr", 0.7871, 0.1636, 0.7534], ["Dy", 0.2648, 0.8155, 0.7591], ["O", 0.9654, 0.2491, 0.7183], ["O", 0.8608, 0.221, 0.6056], ["Sr", 0.5914, 0.3139, 0.8631], ["Sr", 0.9125, 0.8079, 0.7758], ["Dy", 0.6755, 0.1732, 0.6319], ["O", 0.4992, 0.0245, 0.9623], ["O", 0.8107, 0.1086, 0.6605], ["O", 0.769, 0.247, 0.8487], ["O", 0.6, 0.8522, 0.7103], ["Dy", 0.8458, 0.9021, 0.9346], ["Sr", 0.6713, 0.8506, 0.6503], ["O", 0.6952, 0.2423, 0.7116], ["Sr", 0.6911, 0.5147, 0.6332], ["Dy", 0.0236, 0.8747, 0.6334], ["O", 0.314, 0.634, 0.751], ["Dy", 0.3308, 0.9827, 0.8769], ["O", 0.242, 0.8119, 0.7128], ["Sr", 0.6716, 0.5202, 0.9288], ["O", 0.7992, 0.3863, 0.6507], ["O", 0.6158, 0.302, 0.6059], ["Dy", 0.1476, 0.7979, 0.8192], ["O", 0.4871, 0.9743, 0.7529], ["O", 0.4998, 0.3397, 0.8181], ["Dy", 0.6969, 0.0723, 0.8813], ["O", 0.0196, 0.3551, 0.7885], ["Sr", 0.8893, 0.4696, 0.8056], ["O", 0.0114, 0.017, 0.9642], ["Sr", 0.8713, 0.9991, 0.7052], ["O", 0.0262, 0.0867, 0.9137], ["O", 0.8879, 0.664, 0.6069], ["O", 0.1698, 0.8492, 0.9637], ["Sr", 0.8804, 0.1493, 0.8193], ["O", 0.5091, 0.5018, 0.9623], ["Dy", 0.0017, 0.025, 0.8718], ["O", 0.0184, 0.4946, 0.9595], ["O", 0.0381, 0.6071, 0.845], ["O", 0.212, 0.9193, 0.6057], ["O", 0.6356, 0.6606, 0.7751], ["O", 0.8247, 0.9506, 0.7523], ["Sr", 0.5211, 0.1311, 0.792], ["O", 0.4186, 0.7164, 0.655], ["Dy", 0.4866, 0.8494, 0.8282], ["Sr", 0.3562, 0.1751, 0.6272], ["O", 0.122, 0.7421, 0.6515], ["O", 0.4882, 0.8701, 0.8726], ["O", 0.3762, 0.9839, 0.8332], ["O", 0.4663, 0.4522, 0.6109], ["O", 0.788, 0.9648, 0.8567], ["Dy", 0.8818, 0.3216, 0.6868], ["O", 0.7231, 0.3257, 0.7718], ["O", 0.4758, 0.6398, 0.8345], ["O", 0.6699, 0.567, 0.8623], ["O", 0.1732, 0.4204, 0.9078], ["O", 0.9566, 0.9919, 0.6068], ["Dy", 0.6778, 0.187, 0.9406], ["O", 0.8512, 0.7014, 0.9577], ["O", 0.1172, 0.4117, 0.653], ["O", 0.1007, 0.212, 0.8451], ["Dy", 0.0448, 0.7314, 0.6913], ["Sr", 0.2599, 0.1409, 0.824], ["Dy", 0.0329, 0.6738, 0.9372], ["O", 0.8573, 0.6816, 0.8179], ["Dy", 0.0161, 0.2591, 0.9361], ["O", 0.4894, 0.5689, 0.9053], ["Sr", 0.2702, 0.522, 0.7973], ["Dy", 0.6215, 0.5721, 0.817], ["Sr", 0.0104, 0.5204, 0.6254], ["Sr", 0.3146, 0.3949, 0.8729], ["Dy", 0.3462, 0.5131, 0.9401]]}, "structure_after_r2scan": {"lattice_angstrom": [[9.567, 5.524, 0.0], [-9.567, 5.524, 0.0], [0.0, 0.0, 49.31]], "sites_fractional": [["Ga", 0.9988, 0.499, 0.5598], ["Ga", 0.1684, 0.8443, 0.5707], ["Ga", 0.9881, 0.9941, 0.5701], ["Ga", 0.1684, 0.3305, 0.5689], ["Ga", 0.326, 0.6645, 0.5693], ["Ga", 0.3309, 0.1642, 0.5597], ["Ga", 0.4976, 0.4977, 0.5735], ["Ga", 0.6608, 0.8236, 0.5732], ["Ga", 0.5043, 0.9951, 0.5691], ["Ga", 0.6561, 0.3221, 0.5703], ["Ga", 0.8382, 0.6654, 0.5714], ["Ga", 0.8339, 0.1682, 0.5701], ["N", 0.163, 0.6733, 0.5555], ["N", 0.3379, 0.9996, 0.5549], ["N", 0.16, 0.1596, 0.5554], ["N", 0.3344, 0.5003, 0.557], ["N", 0.4959, 0.8251, 0.5562], ["N", 0.4972, 0.3348, 0.5557], ["N", 0.6676, 0.6586, 0.5579], ["N", 0.8241, 0.9966, 0.5568], ["N", 0.6668, 0.1648, 0.5557], ["N", 0.8263, 0.492, 0.5564], ["N", 0.9992, 0.8334, 0.5564], ["N", 0.0036, 0.3331, 0.555], ["Ga", 0.1693, 0.6704, 0.5157], ["Ga", 0.3344, 0.9975, 0.5154], ["Ga", 0.1629, 0.1652, 0.5155], ["Ga", 0.3351, 0.5008, 0.5173], ["Ga", 0.5009, 0.8321, 0.5171], ["Ga", 0.5024, 0.3372, 0.516], ["Ga", 0.6665, 0.666, 0.5182], ["Ga", 0.8305, 0.9984, 0.5175], ["Ga", 0.6669, 0.1663, 0.5168], ["Ga", 0.8294, 0.4996, 0.5161], ["Ga", 0.9996, 0.8333, 0.5171], ["Ga", 0.9999, 0.3304, 0.5154], ["N", 0.0, 0.5, 0.5034], ["N", 0.1667, 0.8333, 0.5034], ["N", 0.0, 0.0, 0.5034], ["N", 0.1667, 0.3333, 0.5034], ["N", 0.3333, 0.6667, 0.5034], ["N", 0.3333, 0.1667, 0.5034], ["N", 0.5, 0.5, 0.5034], ["N", 0.6667, 0.8333, 0.5034], ["N", 0.5, 0.0, 0.5034], ["N", 0.6667, 0.3333, 0.5034], ["N", 0.8333, 0.6667, 0.5034], ["N", 0.8333, 0.1667, 0.5034], ["Ga", 0.0, 0.5, 0.4637], ["Ga", 0.1667, 0.8333, 0.4637], ["Ga", 0.0, 0.0, 0.4637], ["Ga", 0.1667, 0.3333, 0.4637], ["Ga", 0.3333, 0.6667, 0.4637], ["Ga", 0.3333, 0.1667, 0.4637], ["Ga", 0.5, 0.5, 0.4637], ["Ga", 0.6667, 0.8333, 0.4637], ["Ga", 0.5, 0.0, 0.4637], ["Ga", 0.6667, 0.3333, 0.4637], ["Ga", 0.8333, 0.6667, 0.4637], ["Ga", 0.8333, 0.1667, 0.4637], ["N", 0.1667, 0.6667, 0.4507], ["N", 0.3333, 1.0, 0.4507], ["N", 0.1667, 0.1667, 0.4507], ["N", 0.3333, 0.5, 0.4507], ["N", 0.5, 0.8333, 0.4507], ["N", 0.5, 0.3333, 0.4507], ["N", 0.6667, 0.6667, 0.4507], ["N", 0.8333, 1.0, 0.4507], ["N", 0.6667, 0.1667, 0.4507], ["N", 0.8333, 0.5, 0.4507], ["N", 0.0, 0.8333, 0.4507], ["N", 1.0, 0.3333, 0.4507], ["Ga", 0.1667, 0.6667, 0.411], ["Ga", 0.3333, 1.0, 0.411], ["Ga", 0.1667, 0.1667, 0.411], ["Ga", 0.3333, 0.5, 0.411], ["Ga", 0.5, 0.8333, 0.411], ["Ga", 0.5, 0.3333, 0.411], ["Ga", 0.6667, 0.6667, 0.411], ["Ga", 0.8333, 1.0, 0.411], ["Ga", 0.6667, 0.1667, 0.411], ["Ga", 0.8333, 0.5, 0.411], ["Ga", 0.0, 0.8333, 0.411], ["Ga", 1.0, 0.3333, 0.411], ["N", 0.0, 0.5, 0.398], ["N", 0.1667, 0.8333, 0.398], ["N", 0.0, 0.0, 0.398], ["N", 0.1667, 0.3333, 0.398], ["N", 0.3333, 0.6667, 0.398], ["N", 0.3333, 0.1667, 0.398], ["N", 0.5, 0.5, 0.398], ["N", 0.6667, 0.8333, 0.398], ["N", 0.5, 0.0, 0.398], ["N", 0.6667, 0.3333, 0.398], ["N", 0.8333, 0.6667, 0.398], ["N", 0.8333, 0.1667, 0.398], ["Ga", 0.0, 0.5, 0.3583], ["Ga", 0.1667, 0.8333, 0.3583], ["Ga", 0.0, 0.0, 0.3583], ["Ga", 0.1667, 0.3333, 0.3583], ["Ga", 0.3333, 0.6667, 0.3583], ["Ga", 0.3333, 0.1667, 0.3583], ["Ga", 0.5, 0.5, 0.3583], ["Ga", 0.6667, 0.8333, 0.3583], ["Ga", 0.5, 0.0, 0.3583], ["Ga", 0.6667, 0.3333, 0.3583], ["Ga", 0.8333, 0.6667, 0.3583], ["Ga", 0.8333, 0.1667, 0.3583], ["N", 0.1667, 0.6667, 0.3453], ["N", 0.3333, 1.0, 0.3453], ["N", 0.1667, 0.1667, 0.3453], ["N", 0.3333, 0.5, 0.3453], ["N", 0.5, 0.8333, 0.3453], ["N", 0.5, 0.3333, 0.3453], ["N", 0.6667, 0.6667, 0.3453], ["N", 0.8333, 1.0, 0.3453], ["N", 0.6667, 0.1667, 0.3453], ["N", 0.8333, 0.5, 0.3453], ["N", 0.0, 0.8333, 0.3453], ["N", 1.0, 0.3333, 0.3453], ["H", 0.3333, 1.0, 0.3247], ["H", 0.1667, 0.1667, 0.3247], ["H", 0.3333, 0.5, 0.3247], ["H", 0.5, 0.8333, 0.3247], ["H", 0.6667, 0.6667, 0.3247], ["H", 0.6667, 0.1667, 0.3247], ["H", 0.8333, 0.5, 0.3247], ["H", 0.0, 0.8333, 0.3247], ["H", 1.0, 0.3333, 0.3247], ["Ga", 0.0051, 0.5006, 0.9972], ["Ga", 0.1659, 0.8338, 0.9999], ["Ga", 0.0022, 0.0009, 0.9995], ["Ga", 0.1716, 0.3345, 0.0002], ["Ga", 0.3335, 0.6689, 0.9987], ["Ga", 0.3367, 0.1697, 0.0084], ["Ga", 0.5007, 0.5016, 0.9985], ["Ga", 0.6669, 0.8351, 0.0072], ["Ga", 0.5039, 0.0067, 0.9986], ["Ga", 0.6713, 0.3396, 0.9979], ["Ga", 0.8398, 0.6725, 0.996], ["Ga", 0.8357, 0.1687, 0.0004], ["N", 0.169, 0.6685, 0.0128], ["N", 0.3359, 0.0011, 0.0134], ["N", 0.1676, 0.1664, 0.0143], ["N", 0.3368, 0.5038, 0.013], ["N", 0.5005, 0.8378, 0.0129], ["N", 0.5046, 0.3377, 0.0132], ["N", 0.6709, 0.6681, 0.012], ["N", 0.8356, 0.0015, 0.0138], ["N", 0.6695, 0.1723, 0.0128], ["N", 0.838, 0.506, 0.0112], ["N", 0.999, 0.8344, 0.013], ["N", 0.0043, 0.3348, 0.0127], ["Ga", 0.1662, 0.6658, 0.0519], ["Ga", 0.3333, 0.9976, 0.0532], ["Ga", 0.1647, 0.1667, 0.0536], ["Ga", 0.3337, 0.5008, 0.0521], ["Ga", 0.4976, 0.8335, 0.0529], ["Ga", 0.5035, 0.3363, 0.0531], ["Ga", 0.6682, 0.6649, 0.0525], ["Ga", 0.8354, 0.0021, 0.0534], ["Ga", 0.667, 0.168, 0.052], ["Ga", 0.835, 0.5015, 0.051], ["Ga", 0.999, 0.8325, 0.052], ["Ga", 0.0008, 0.3348, 0.052], ["N", 0.0, 0.5, 0.0657], ["N", 0.1667, 0.8333, 0.0657], ["N", 0.0, 0.0, 0.0657], ["N", 0.1667, 0.3333, 0.0657], ["N", 0.3333, 0.6667, 0.0657], ["N", 0.3333, 0.1667, 0.0657], ["N", 0.5, 0.5, 0.0657], ["N", 0.6667, 0.8333, 0.0657], ["N", 0.5, 0.0, 0.0657], ["N", 0.6667, 0.3333, 0.0657], ["N", 0.8333, 0.6667, 0.0657], ["N", 0.8333, 0.1667, 0.0657], ["Ga", 0.0, 0.5, 0.1053], ["Ga", 0.1667, 0.8333, 0.1053], ["Ga", 0.0, 0.0, 0.1053], ["Ga", 0.1667, 0.3333, 0.1053], ["Ga", 0.3333, 0.6667, 0.1053], ["Ga", 0.3333, 0.1667, 0.1053], ["Ga", 0.5, 0.5, 0.1053], ["Ga", 0.6667, 0.8333, 0.1053], ["Ga", 0.5, 0.0, 0.1053], ["Ga", 0.6667, 0.3333, 0.1053], ["Ga", 0.8333, 0.6667, 0.1053], ["Ga", 0.8333, 0.1667, 0.1053], ["N", 0.1667, 0.6667, 0.1183], ["N", 0.3333, 1.0, 0.1183], ["N", 0.1667, 0.1667, 0.1183], ["N", 0.3333, 0.5, 0.1183], ["N", 0.5, 0.8333, 0.1183], ["N", 0.5, 0.3333, 0.1183], ["N", 0.6667, 0.6667, 0.1183], ["N", 0.8333, 1.0, 0.1183], ["N", 0.6667, 0.1667, 0.1183], ["N", 0.8333, 0.5, 0.1183], ["N", 0.0, 0.8333, 0.1183], ["N", 1.0, 0.3333, 0.1183], ["Ga", 0.1667, 0.6667, 0.158], ["Ga", 0.3333, 1.0, 0.158], ["Ga", 0.1667, 0.1667, 0.158], ["Ga", 0.3333, 0.5, 0.158], ["Ga", 0.5, 0.8333, 0.158], ["Ga", 0.5, 0.3333, 0.158], ["Ga", 0.6667, 0.6667, 0.158], ["Ga", 0.8333, 1.0, 0.158], ["Ga", 0.6667, 0.1667, 0.158], ["Ga", 0.8333, 0.5, 0.158], ["Ga", 0.0, 0.8333, 0.158], ["Ga", 1.0, 0.3333, 0.158], ["N", 0.0, 0.5, 0.171], ["N", 0.1667, 0.8333, 0.171], ["N", 0.0, 0.0, 0.171], ["N", 0.1667, 0.3333, 0.171], ["N", 0.3333, 0.6667, 0.171], ["N", 0.3333, 0.1667, 0.171], ["N", 0.5, 0.5, 0.171], ["N", 0.6667, 0.8333, 0.171], ["N", 0.5, 0.0, 0.171], ["N", 0.6667, 0.3333, 0.171], ["N", 0.8333, 0.6667, 0.171], ["N", 0.8333, 0.1667, 0.171], ["Ga", 0.0, 0.5, 0.2107], ["Ga", 0.1667, 0.8333, 0.2107], ["Ga", 0.0, 0.0, 0.2107], ["Ga", 0.1667, 0.3333, 0.2107], ["Ga", 0.3333, 0.6667, 0.2107], ["Ga", 0.3333, 0.1667, 0.2107], ["Ga", 0.5, 0.5, 0.2107], ["Ga", 0.6667, 0.8333, 0.2107], ["Ga", 0.5, 0.0, 0.2107], ["Ga", 0.6667, 0.3333, 0.2107], ["Ga", 0.8333, 0.6667, 0.2107], ["Ga", 0.8333, 0.1667, 0.2107], ["N", 0.1667, 0.6667, 0.2237], ["N", 0.3333, 1.0, 0.2237], ["N", 0.1667, 0.1667, 0.2237], ["N", 0.3333, 0.5, 0.2237], ["N", 0.5, 0.8333, 0.2237], ["N", 0.5, 0.3333, 0.2237], ["N", 0.6667, 0.6667, 0.2237], ["N", 0.8333, 1.0, 0.2237], ["N", 0.6667, 0.1667, 0.2237], ["N", 0.8333, 0.5, 0.2237], ["N", 0.0, 0.8333, 0.2237], ["N", 1.0, 0.3333, 0.2237], ["H", 0.3333, 1.0, 0.2444], ["H", 0.1667, 0.1667, 0.2444], ["H", 0.3333, 0.5, 0.2444], ["H", 0.5, 0.8333, 0.2444], ["H", 0.6667, 0.6667, 0.2444], ["H", 0.6667, 0.1667, 0.2444], ["H", 0.8333, 0.5, 0.2444], ["H", 0.0, 0.8333, 0.2444], ["H", 1.0, 0.3333, 0.2444], ["O", 0.8462, 0.2124, 0.9096], ["Dy", 0.0103, 0.1728, 0.6338], ["O", 0.1739, 0.9129, 0.7872], ["Sr", 0.4329, 0.8465, 0.928], ["O", 0.5115, 0.9828, 0.6054], ["O", 0.2086, 0.8374, 0.9106], ["O", 0.0918, 0.8834, 0.8539], ["Dy", 0.5798, 0.8115, 0.7592], ["O", 0.458, 0.0441, 0.655], ["Sr", 0.987, 0.4071, 0.8798], ["O", 0.1732, 0.3139, 0.605], ["O", 0.6413, 0.9653, 0.7975], ["O", 0.2621, 0.6383, 0.6049], ["O", 0.634, 0.7751, 0.6081], ["Dy", 0.3391, 0.8388, 0.6332], ["O", 0.8411, 0.7798, 0.895], ["O", 0.831, 0.1528, 0.964], ["O", 0.6669, 0.345, 0.961], ["Dy", 0.6171, 0.722, 0.8793], ["Sr", 0.4965, 0.0165, 0.705], ["O", 0.194, 0.3188, 0.9641], ["O", 0.8901, 0.5389, 0.9021], ["O", 0.5425, 0.1034, 0.9022], ["Dy", 0.311, 0.5072, 0.6295], ["O", 0.9973, 0.6242, 0.7616], ["O", 0.3029, 0.7254, 0.8021], ["Dy", 0.8952, 0.6568, 0.865], ["O", 0.8843, 0.7778, 0.6726], ["Sr", 0.7581, 0.4401, 0.7363], ["Sr", 0.2207, 0.0429, 0.9373], ["O", 0.3517, 0.6757, 0.9622], ["O", 0.6726, 0.8881, 0.916], ["Sr", 0.0681, 0.4415, 0.7434], ["O", 0.3376, 0.1644, 0.8754], ["O", 0.1321, 0.0765, 0.6503], ["O", 0.9638, 0.5085, 0.7046], ["Sr", 0.3518, 0.6697, 0.7015], ["Sr", 0.7858, 0.1408, 0.7533], ["Dy", 0.2487, 0.7913, 0.7584], ["O", 0.961, 0.2176, 0.718], ["O", 0.8587, 0.2151, 0.6058], ["Sr", 0.5905, 0.2926, 0.8626], ["Sr", 0.9204, 0.7947, 0.777], ["Dy", 0.6706, 0.1612, 0.6319], ["O", 0.5047, 0.0207, 0.9621], ["O", 0.8054, 0.0939, 0.6594], ["O", 0.7709, 0.2275, 0.8502], ["O", 0.5915, 0.8451, 0.71], ["Dy", 0.8452, 0.8762, 0.9336], ["Sr", 0.663, 0.8368, 0.6526], ["O", 0.7052, 0.2318, 0.7135], ["Sr", 0.6881, 0.505, 0.6338], ["Dy", 0.017, 0.8606, 0.6338], ["O", 0.3079, 0.6237, 0.7492], ["Dy", 0.3396, 0.9673, 0.8779], ["O", 0.2381, 0.8106, 0.713], ["Sr", 0.6656, 0.5088, 0.9281], ["O", 0.7899, 0.3694, 0.6517], ["O", 0.6123, 0.2946, 0.6062], ["Dy", 0.1622, 0.7845, 0.8224], ["O", 0.4709, 0.9519, 0.7537], ["O", 0.4869, 0.3191, 0.8191], ["Dy", 0.6988, 0.0539, 0.8817], ["O", 0.0271, 0.3385, 0.7874], ["Sr", 0.9015, 0.4588, 0.8038], ["O", 0.0054, 0.019, 0.9632], ["Sr", 0.8616, 0.97, 0.7061], ["O", 0.0268, 0.0563, 0.9124], ["O", 0.8833, 0.6553, 0.6072], ["O", 0.1609, 0.8461, 0.9639], ["Sr", 0.88, 0.1352, 0.8193], ["O", 0.507, 0.5002, 0.9623], ["Dy", 0.9916, 0.9957, 0.8708], ["O", 0.0191, 0.5022, 0.9607], ["O", 0.0347, 0.588, 0.8453], ["O", 0.2056, 0.9068, 0.6063], ["O", 0.554, 0.6296, 0.782], ["O", 0.8071, 0.9089, 0.7527], ["Sr", 0.5207, 0.1106, 0.7919], ["O", 0.4098, 0.7023, 0.6545], ["Dy", 0.4903, 0.8295, 0.8286], ["Sr", 0.3485, 0.1575, 0.6279], ["O", 0.1196, 0.7332, 0.6521], ["O", 0.4863, 0.8578, 0.8732], ["O", 0.3759, 0.9635, 0.8336], ["O", 0.469, 0.4579, 0.6108], ["O", 0.7791, 0.9401, 0.856], ["Dy", 0.8818, 0.2979, 0.6862], ["O", 0.7253, 0.3019, 0.7735], ["O", 0.4759, 0.6242, 0.8402], ["O", 0.6622, 0.5414, 0.8634], ["O", 0.1669, 0.3911, 0.9087], ["O", 0.9635, 0.9866, 0.6064], ["Dy", 0.6837, 0.1857, 0.9402], ["O", 0.8482, 0.693, 0.9577], ["O", 0.1089, 0.393, 0.6532], ["O", 0.0945, 0.1834, 0.8452], ["Dy", 0.0409, 0.7164, 0.6919], ["Sr", 0.2555, 0.1193, 0.8251], ["Dy", 0.0308, 0.6677, 0.9367], ["O", 0.8392, 0.6492, 0.8167], ["Dy", 0.0137, 0.2206, 0.936], ["O", 0.4808, 0.5522, 0.9059], ["Sr", 0.2959, 0.5115, 0.7939], ["Dy", 0.6081, 0.5485, 0.8187], ["Sr", 0.0024, 0.5066, 0.6272], ["Sr", 0.311, 0.3755, 0.873], ["Dy", 0.3371, 0.5019, 0.9402]]}, "definitions": "The barrier for holes is the channel's valence edge less the insulator's, and that for electrons is the insulator's conduction edge less the channel's. By our own rule, the glass's valence edge passes over one filled level for every 20 anions, which in oxides usually puts it 0.2 to 0.7 eV under the highest, and with nitrogen can put it further. Its conduction edge passes over up to as many empty levels that are spread over fewer than ten atoms.", "run_times": ["r²SCAN and HSE06 on the channel's crystal in our DFT code (4 atoms): 11 s on 16 vCPUs (Intel Xeon).", "melt, quench and vibrations of the glass with PET-MAD, 6 runs (99 atoms): 1,717 to 1,892 s each on 4 vCPUs (AMD EPYC).", "r²SCAN relaxation of the glass in our DFT code, 6 runs (99 atoms): 137 to 1,111 s each on 16 vCPUs (AMD EPYC, Intel Xeon).", "levels of the glass in our DFT code, once with HSE06 and twice with dielectric-dependent PBE0, 6 runs (99 atoms): 268 to 713 s each on 16 vCPUs (AMD EPYC, Intel Xeon).", "melt and quench of the insulator on the channel with PET-MAD, 10 runs (276 atoms): 581 to 1,395 s each on 16 vCPUs (AMD EPYC, Intel Xeon).", "r²SCAN relaxation of the stack in our DFT code, 10 runs (366 atoms): 501 to 1,278 s each on 16 vCPUs (AMD EPYC, Intel Xeon)."]}